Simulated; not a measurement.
{"material": "amorphous C₅₀H₅₀ at 1.738 g/cm³", "nominal_atomic_percent": {"C": 50.0, "H": 50.0}, "how_its_cells_were_made": "Learned potentials (NEPs) cooled 6 melts of about 152 atoms (starting temperature 3800 to 4000 K) at 8.3 to 140 K/ps, at the stated density. Of several coolings of each, the amorphous one of lowest energy was annealed by the learned potential PET-MAD. The amorphous ones were 6 from NEP89. VASP, in r²SCAN+rVV10 without spin, then relaxed each glass's atoms at 0 K. Springs hindered gas molecules from forming while it was hot. The density is an input. So fast a quench leaves far more dangling bonds than a real film has, and the composition may really crystallise or unmix.", "remarks": ["Some of these results are doubtful; see the notes after them."], "cell": "Number 4 of 6. One cell's values scatter about the glass's.", "atoms_in_the_cell": {"C": 76, "H": 76}, "structure": {"method": "A learned potential's quench, last relaxed in r²SCAN+rVV10 by our DFT code.", "cubic_cell_side_angstrom": 9.814, "positions_angstrom": {"C": [[1.0, 6.45, 0.44], [3.26, 4.96, 1.52], [1.91, 5.75, 8.07], [5.24, 5.28, 0.17], [0.24, 4.26, 3.55], [6.48, 6.86, 1.34], [9.02, 3.3, 7.72], [6.43, 0.3, 4.84], [2.94, 7.59, 9.5], [4.71, 7.6, 2.91], [1.86, 8.25, 1.79], [5.8, 3.45, 3.37], [3.45, 0.44, 3.92], [6.92, 1.47, 4.39], [6.36, 2.06, 3.07], [1.94, 6.64, 9.27], [8.64, 1.18, 6.27], [7.71, 7.16, 2.1], [3.56, 2.48, 8.61], [8.19, 8.41, 8.76], [1.02, 7.16, 1.65], [7.98, 3.46, 5.48], [2.54, 0.32, 8.15], [6.68, 9.52, 6.13], [7.4, 2.17, 1.82], [8.75, 4.18, 6.53], [8.68, 6.23, 2.15], [8.6, 7.28, 7.86], [3.47, 9.65, 7.33], [0.88, 3.25, 4.28], [7.44, 0.94, 9.31], [5.3, 6.42, 2.22], [4.81, 4.34, 9.1], [3.61, 8.2, 7.16], [4.48, 5.59, 1.29], [6.64, 5.72, 0.34], [9.06, 3.88, 2.61], [1.9, 6.05, 4.39], [9.39, 1.61, 3.15], [3.81, 1.35, 2.75], [6.03, 8.19, 6.42], [7.35, 4.59, 1.03], [3.66, 2.81, 6.29], [0.57, 1.92, 4.06], [7.63, 0.23, 6.95], [4.07, 7.69, 8.53], [0.18, 6.49, 2.67], [7.7, 8.28, 3.04], [9.64, 0.14, 5.53], [2.58, 1.57, 8.83], [0.61, 0.94, 0.29], [3.17, 5.21, 4.48], [7.21, 0.81, 1.02], [1.65, 3.09, 0.87], [2.81, 8.44, 0.78], [9.54, 1.97, 7.23], [0.74, 5.62, 3.56], [5.45, 3.81, 7.86], [1.42, 9.27, 2.8], [0.24, 8.82, 6.46], [9.14, 7.61, 6.47], [4.55, 2.61, 7.49], [7.77, 9.62, 8.37], [4.59, 7.92, 6.04], [5.27, 1.24, 2.38], [5.54, 4.93, 6.84], [8.37, 4.88, 1.84], [2.05, 9.69, 4.11], [7.86, 2.12, 5.34], [1.6, 1.82, 0.06], [5.75, 0.58, 1.33], [1.07, 0.81, 4.89], [6.89, 3.22, 0.86], [3.68, 3.62, 9.44], [8.7, 2.55, 2.45], [2.88, 3.91, 0.7]], "H": [[3.0, 3.65, 6.49], [0.5, 9.81, 9.59], [9.68, 1.16, 1.02], [0.66, 2.2, 6.72], [1.22, 6.14, 7.32], [1.79, 9.44, 8.47], [9.05, 0.59, 3.06], [6.17, 7.76, 0.79], [1.57, 3.5, 5.06], [5.2, 1.74, 7.35], [0.34, 9.2, 7.46], [4.01, 5.69, 4.01], [8.1, 3.19, 8.27], [2.88, 5.64, 7.6], [3.07, 4.23, 4.04], [1.5, 6.16, 5.4], [2.2, 8.82, 4.75], [6.98, 9.04, 2.8], [6.45, 3.45, 8.04], [9.81, 1.32, 8.05], [0.78, 3.71, 0.6], [4.7, 8.45, 2.26], [5.05, 3.73, 2.64], [6.24, 5.69, 7.19], [4.5, 6.9, 5.69], [7.45, 7.89, 4.04], [5.73, 9.59, 4.21], [5.85, 4.59, 5.86], [4.53, 6.72, 8.43], [3.56, 2.39, 2.97], [6.2, 7.93, 7.46], [8.27, 8.2, 0.0], [4.31, 0.41, 6.98], [7.86, 0.03, 1.4], [8.69, 8.71, 3.14], [4.05, 9.38, 3.76], [3.21, 1.09, 1.87], [1.5, 2.85, 1.92], [5.7, 5.75, 2.98], [3.82, 0.87, 4.85], [7.16, 6.02, 9.25], [1.24, 8.5, 6.17], [4.58, 5.41, 6.75], [2.66, 7.73, 6.93], [5.35, 3.48, 4.35], [8.27, 1.64, 9.19], [2.13, 7.07, 4.09], [7.48, 4.11, 4.79], [5.32, 7.82, 3.78], [1.27, 0.36, 2.22], [8.33, 7.76, 5.77], [0.29, 5.65, 0.32], [9.65, 6.73, 6.1], [5.8, 3.15, 0.84], [9.03, 9.51, 4.74], [1.56, 4.75, 8.33], [5.15, 0.03, 0.61], [7.17, 2.96, 9.67], [6.56, 1.43, 8.88], [0.43, 8.92, 3.07], [7.75, 6.61, 7.73], [4.84, 8.36, 8.92], [3.69, 7.43, 3.25], [1.67, 1.18, 5.72], [3.43, 5.08, 5.52], [6.59, 4.19, 3.34], [2.62, 5.24, 2.33], [4.2, 2.97, 5.37], [4.28, 8.55, 5.21], [6.62, 7.46, 5.85], [9.7, 4.55, 6.12], [3.04, 1.94, 6.18], [9.74, 3.75, 8.41], [3.47, 9.29, 0.83], [9.33, 6.69, 8.41], [8.2, 5.07, 6.81]]}}, "density": {"method": "It's an input.", "g_per_cm3": 1.74}, "pressure": {"method": "The static pressure at that density, in r²SCAN+rVV10 by our DFT code.", "known_error": "It was within 1.5 GPa of VASP's in 19 films. It depends on the quench, and isn't a prediction of a deposited film's stress.", "gpa": 9.3}, "thermal_conductivity": {"method": "Calculated by the harmonic theory of Allen and Feldman, in r²SCAN+rVV10 without spin, by our plane-wave PAW DFT code. That relaxed the cell's atoms again at its volume, to 0.003 eV/Å, and found its force constants by perturbation theory, at 500 eV and the k-point (¼, ¼, ¼). They were interpolated to 4×4×4 wavevectors, with the long-ranged forces of the Born charges. A mode's diffusivity sums its couplings to the others by the heat flux, and we gave that sum's delta function a Gaussian's standard deviation of 2.5 meV, which is four spacings of the lower half of the modes. The modes have Bose–Einstein statistics, and the structure is frozen at every temperature. Anharmonicity, the long free paths of sound waves, any electrons' heat and a film's interfaces are left out.", "known_error": "It failed its check, and can read far too low. For 17 films of silicon nitride, silicon and carbon at room temperature, it gave a median 0.7 of the measured value, and 0.4 to 1.0 for eight in ten. It told them apart no better than one constant does. Hydrogenated silicon came out at a third of the measured value, and a bulk diamond-like carbon at under a tenth. Three carbon films read 0.8 to 1.5 at room temperature, and 0.4 to 0.9 at 100 K.", "at_300_k_w_per_m_k": 0.806, "along_x_y_and_z_at_300_k_w_per_m_k": [0.814, 0.779, 0.827], "by_temperature_w_per_m_k": {"100 K": 0.349, "150 K": 0.511, "200 K": 0.635, "250 K": 0.73, "300 K": 0.806, "400 K": 0.921, "500 K": 1.0, "600 K": 1.06}}, "dielectric_response": {"method": "Perturbation theory in r²SCAN+rVV10 by our DFT code, on a shifted 2×2×2 mesh, with the ions' part from the harmonic modes at Γ. One soft mode can dominate that part in a cell.", "known_error": "These weren't checked against measurements, and defect levels in a quenched cell's gap can inflate them. In 16 cells the electronic constant was a median 7% above that of a method in VASP, and the static one 11%.", "electronic_dielectric_constant": 4.16, "static_dielectric_constant": 4.35, "mean_born_charges_e": {"C": -0.03, "H": 0.03}}, "notes_on_the_results": {"remarks": ["The cells together hold free molecules, which a real film might lose: 1 C2H6, 1 CH4."]}, "run_times": ["r²SCAN+rVV10 relaxation, perturbation theory with a field and Allen–Feldman sums in our DFT code (152 atoms): 655 s on 16 vCPUs (AMD EPYC)."]}